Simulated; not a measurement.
{"formula": "K2LiPuBr6", "space_group": "P2_1/c", "property": "magnetic ground state among collinear orders", "method": {"name": "r²SCAN+rVV10", "program": "dft", "known_error": "On compounds of Ce, Yb and the actinides in our tests, it told rightly whether a magnet has a net moment or is an antiferromagnet in 29 of 41, and gave moments to 30 of 43 that have no magnetic order."}, "notes": ["The moments are spins alone, and a site's is that within a sphere whose radius is about 0.4 of its atom's shortest bond.", "The values with spin–orbit coupling rest on a further run, with no atom moved and the spins started along c. All the others leave it out. A small change in an actinide's spin doesn't show that the coupling matters little.", "A partly filled 5f shell has several states in r²SCAN, and a calculation can end in one that is up to 0.1 eV per atom above the lowest, with another gap and another ranking of the magnetic orders.", "The moments on plutonium are the spins alone, without the orbital moment, which opposes the spin and is usually as large or larger. The real moments on plutonium, and their order, may be quite different, or they may vanish. With five 5f electrons plutonium's real moment is about 1 μB at most, and with six it is zero, so a larger spin here doesn't mean a larger real moment.", "r²SCAN puts the filled 5f levels of plutonium too high and the empty ones too low, so the real gap may be much wider than r²SCAN's, as it was by 1.5 to 2 eV in our tests of three dioxides.", "With spin–orbit coupling a gap in r²SCAN+rVV10 is usually too narrow, so it needn't be nearer the real one than the gap without."], "caution": "Some of these results are doubtful; see the notes after them.", "structure": {"cell": {"a": 7.352, "b": 7.883, "c": 12.931, "beta": 123.98}, "sites": [["K", "4e", 0.2176, 0.0827, 0.7479], ["Li", "2a", 0, 0, 0], ["Pu", "2d", 0.5, 0, 0.5], ["Br", "4e", 0.1319, 0.1979, 0.4486], ["Br", "4e", 0.2606, 0.691, 0.4517], ["Br", "4e", 0.3411, 0.021, 0.2409]], "relaxed_in": "r²SCAN+rVV10", "starting_structure": "a calculated one from the Alexandria database"}, "values": {"magnetic_order": "ferromagnetic", "kind_of_order_is_decided_in_this_method": false, "net_moment_μB_per_formula_unit": 5.0, "magnetisation_T": 0.19, "site_moments_μB": {"Pu": 4.8}, "with_spin_orbit": {"sizes_of_spin_moments_μB": {"Pu": 4.63}, "net_spin_moment_μB_per_formula_unit": 4.85}, "without_it_on_the_same_k_points": {"sizes_of_spin_moments_μB": {"Pu": 4.8}, "net_spin_moment_μB_per_formula_unit": 5.0}, "list_of_orders": [{"order": "spins opposed in all of the Pu–Pu pairs at 7.35 Å and all at 7.57 Å", "energy_meV_per_magnetic_atom": -0.2}, {"order": "parallel spins", "energy_meV_per_magnetic_atom": 0}, {"order": "spins opposed in none of the Pu–Pu pairs at 7.35 Å and half at 7.57 Å", "energy_meV_per_magnetic_atom": 0.0}, {"order": "spins opposed in all of the Pu–Pu pairs at 7.35 Å and half at 7.57 Å", "energy_meV_per_magnetic_atom": 0.0}]}, "ground_state": {"method": "r²SCAN+rVV10", "program": "dft", "energy_above_hull_meV_per_atom": 32}, "notes_on_the_results": {"notes": ["By their coarse meshes of k-points, the list's energies can be several meV off.", "The magnetic order is undecided, since the lowest states are too close to rank with confidence. One of them has opposed spins and no net moment, and the values are for another. The spins lie 7.4 Å or more apart and hardly couple, so they would be paramagnetic at all but the lowest temperatures.", "This is the lowest state found from six collinear starts. The list's distances and energies, per Pu, are from rougher runs with fewer k-points, on the structure relaxed from parallel spins. With the full k-points, and relaxed only where that promised a gain, the best other state lies 0.3 meV per Pu higher. The list leaves out further states, from +0.4 up."]}}